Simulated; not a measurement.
{"formula": "Bi4Ge3O12", "space_group": "I-43d", "property": "relaxed structure and ground state", "method": {"name": "LDA", "program": "dft", "in_general": "The crystal is relaxed with density functional theory in a plane-wave PAW code, using LDA, the local density approximation, with spin. DFT starts from a learned potential's guess (PET-MAD or PET-OMat) where that lies near the starting structure, and from the starting structure too where the guess goes far. A few collinear magnetic orders are tried wherever a moment survives, and the relaxation keeps the starting symmetry unless such an order lowers it. All this is at 0 K, for perfectly ordered crystals, without zero-point energy, spin–orbit coupling, a Hubbard U or long-range dispersion forces.", "caveats": ["Spin–orbit coupling, which is left out, may narrow this gap. In our tests on 266 insulators with bismuth, pooled over methods from PBE and r²SCAN to hybrids and G₀W₀, it took 0.45 eV off the gap in the median, and up to 1.7.", "Its PAW files were made for PBE, and in tests two programs' LDA formation energies typically differed by 0.01 eV per atom, and by 0.02 in oxides."]}, "structure": {"cell": {"a": 10.359}, "sites": [["Bi", "16c", 0.0831, 0.0831, 0.0831], ["Ge", "12a", 0.375, 0, 0.25], ["O", "48e", 0.0396, 0.1258, 0.6766]], "relaxed_in": "LDA", "starting_structure": "a measured one from the Crystallography Open Database", "before_relaxation": {"space_group": "I-43d", "cell": {"a": 10.524}, "sites": [["Bi", "16c", 0.0875, 0.0875, 0.0875], ["Ge", "12a", 0.375, 0, 0.25], ["O", "48e", 0.0377, 0.1233, 0.6805]]}}, "values": {"volume_Å3_per_atom": 14.63, "density_g_per_cm3": 7.44, "formation_energy_eV_per_atom": -1.746, "band_gap_eV": 3.63, "least_direct_gap_eV": 3.67, "magnetic_order": "none"}, "measured": ["Measured at an unlisted temperature: a = 10.524 Å (Kristallografiya 35, 361, 1990; COD 1536787). The relaxed volume is 4.6% smaller. In the measured cell, the relaxed fractional coordinates put every atom within 0.08 Å of its measured place."], "notes_on_the_results": {"notes": ["Relaxed Bi₄Ge₃O₁₂: space group I-43d, 38 atoms in the primitive cell, 14.63 Å³ per atom, 7.44 g/cm³", "Neighbours: Bi has 6 O (3 at 2.18 and 3 at 2.52 Å). Ge has 4 O at 1.75 Å [GeO₄ tetrahedron, angles 105 to 119°]. O has 1 Ge at 1.75 Å and 2 Bi at 2.18 and 2.52 Å. The shortest Bi–Ge distance is 3.58 Å and Bi–Bi 3.86 Å.", "Formation energy: −1.746 eV per atom, from rhombohedral Bi (space group R-3m), Ge (space group Fd-3m) and O₂ molecules.", "Magnetism: no moments survive from a start with parallel spins.", "Band gap (LDA): 3.63 eV, indirect, from H to a point near k = (0.73, 0.07, 0). At their nearest, the two edges' k-points lie 0.17 Å⁻¹ apart. The least direct gap is 3.67 eV, at a point near k = (0.8, 0, 0). Spin–orbit coupling, which is left out, may narrow this gap. In our tests on 266 insulators with bismuth, pooled over methods from PBE and r²SCAN to hybrids and G₀W₀, it took 0.45 eV off the gap in the median, and up to 1.7. Here k is in the reciprocal axes of the conventional cell."]}, "run_times": {"this_calculation": ["The learned potential PET-MAD, first guess at the structure, which DFT may not use (38 atoms): 11 s on 4 vCPUs (AMD EPYC).", "LDA single point, 2 runs (38 atoms): 38 s (5×5×5 k-mesh) and 61 s (3×3×3 k-mesh, spin-polarised) on 4 vCPUs (Intel Xeon).", "LDA relaxation (38 atoms, 3×3×3 k-mesh, 7 steps): 2.5 min on 4 vCPUs (Intel Xeon).", "LDA single point with band energies (38 atoms, 3×3×3 k-mesh, bands at 22 k-points): 23 s on 16 vCPUs (AMD EPYC).", "LDA single point with band energies (38 atoms, 3×3×3 k-mesh, bands at 11 k-points): 82 s on 4 vCPUs (Intel Xeon).", "Together these used 29 vCPU-minutes."]}}